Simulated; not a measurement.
{"formula": "CaIrIn5", "space_group": "P4/mmm", "property": "plasma frequency and Fermi velocity", "method": {"name": "r²SCAN", "program": "The DFT code and BoltzTraP2 26.3.1", "known_error": "In our tests on 28 metals, its plasma frequencies missed the measured ones by 13% in the median and were mostly too high, most of all in the magnets Fe and FeSn, at 1.7 and 2.6 times the measured."}, "notes": ["BoltzTraP2 interpolated the bands from 315 irreducible k-points. The sums over the Fermi surface are at 300 K, without spin–orbit coupling. The plasma frequency is Drude's, unscreened. All electrons are taken to have one mean free path λ, which isn't calculated. Correlations that make electrons heavier are left out."], "structure": {"cell": {"a": 4.665, "c": 7.508}, "sites": [["Ca", "1a", 0, 0, 0], ["Ir", "1b", 0, 0, 0.5], ["In", "1c", 0.5, 0.5, 0], ["In", "4i", 0, 0.5, 0.3019]], "relaxed_in": "r²SCAN", "starting_structure": "a calculated one from the Open Quantum Materials Database"}, "values": {"plasma_frequency_eV": 4.72, "rms_fermi_velocity_1e5_m_per_s": 7.79, "resistivity_times_mean_free_path_1e-16_ohm_m2": 18.3, "lowest_plasma_frequency_eV": 4.37, "highest_plasma_frequency_eV": 4.88, "resistivity_times_mean_free_path_along_best_axis_1e-16_ohm_m2": 16.9, "resistivity_times_mean_free_path_along_worst_axis_1e-16_ohm_m2": 22.2}, "ground_state": {"method": "r²SCAN", "program": "dft", "energy_above_hull_meV_per_atom": 0, "magnetic_order": "none"}, "notes_on_the_results": {"notes": ["The plasma frequency is 4.88 eV in the ab plane and 4.37 along c, with a root mean square of 4.72. On their own k-mesh, these sums have 0.33 states per eV and atom at the Fermi level.", "The resistivity times λ is 16.9 × 10⁻¹⁶ Ω m² in the ab plane and 22.2 along c, with a harmonic mean of 18.3."]}, "run_times": {"this_property": ["r²SCAN single point with band energies, 2 runs (7 atoms, 294 k-points): 13 s (bands at 56 k-points) and 16 s (bands at 128 k-points) on 4 vCPUs (AMD EPYC).", "r²SCAN single point with band energies, 3 runs (7 atoms, 294 k-points): from 10 s to 11 s (both of those: bands at 320 k-points) on 16 vCPUs (AMD EPYC), summing to 31 s.", "BoltzTraP2, band interpolation and Boltzmann transport, 3 runs (7 atoms, 4 bands): from 9 s (128 irreducible k-points) to 11 s (315 irreducible k-points) on 4 vCPUs (Intel Xeon), summing to 30 s.", "Together these used 12 vCPU-minutes."]}}